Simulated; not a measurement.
{"step": "BH3* → BH2* + H*", "covered_by": "acac*, 5 in the cell, or 3.1 a nm²", "abbreviations": {"acac": "acetylacetonate, C5H7O2"}, "face": "Ir(111)", "about": "Part of a network of reactions for the thermal atomic layer deposition of Ir on itself. The slab was cut from the crystal at rev-vdW-DF2's lattice (a = 3.859 Å), and is 11.1 Å thick, with its lowest 67% of atoms held. In rev-vdW-DF2's tests of this slab with Cl, CO and an adatom, a finer k-mesh than the energies' moved an energy of adsorption by up to 0.02 eV (1.0%), a wider cell (where the site was the same) by 0.05 eV (2.3%), and more held layers by 0.06 eV (2.9%), where the percentages are of those energies' mean size.", "method": "Plane-wave PAW DFT in our DFT code. rev-vdW-DF2 made the structures and vibrations, from starts that learned potentials proposed, and r²SCAN+rVV10, optB88-vdW and RPBE are single points on those structures. optB88-vdW is close kin to rev-vdW-DF2, so their agreement shows little. RPBE has no dispersion, so it binds large fragments too weakly, to the slab and to each other. A star marks what is adsorbed. Energies are electronic, with no zero-point energy unless they say so. PET-MAD ran with D3 dispersion. The slab is Ir150, with its lowest 100 atoms held, in a cell of 1.61 nm² by 30 Å, with a dipole correction. Its k-mesh is 2×2 shifted for structures and 3×3 shifted for energies, which are extrapolated from a Gaussian smearing of 0.2 eV. Each energy had a search for lower electronic states. rev-vdW-DF2's also tested for a magnet, and the other methods have spin only where it found one. In a bond or a structure the slab's atoms are marked (s) and the layer's (l), and z is from the slab's highest atom under the layer alone. Atoms count as bonded within 1.22 times the sum of their covalent radii plus 0.1 Å, and hollows of different stacking aren't told apart. Wavenumbers are with the slab held still, so by the reduced mass the stretch of a bond to one of its atoms is too low, by up to about half where that atom is much the lighter. The layer is held still too, so the stretch of a heavy atom's bond to one of its light atoms can be several times too low. The layer's copies are spectators, and whatever the equation names is added to them. Every structure has that same count, which stay whole on the slab but are arranged anew, and its energy is taken against the layer alone, as its own search arranged it, which needn't be the lowest way. What is added can squeeze the spectators into the rest of a small cell, which can cost more than on a wide face at this coverage. Only a metal atom that is added, bare or in a complex, may bond to spectators, and not if one of its ligands is their like. Any other bond to one counts as another species, and so as another step. Whether such a layer would form, or last at a process's temperature, isn't tested here. Each reactant and product is at its lowest found, in a cell of its own with the whole layer.", "the_layer_alone_in_rev-vdW-DF2": {"copies_by_their_bonds": {"C to 1 Ir; O to 1 Ir (×2)": 3, "C to 1 Ir (×2); O to 1 Ir (×2)": 2}}, "search": "The learned potential PET-MAD began 18 scans and 40 guesses with the bonds half made, tried tops in 64 further arrangements of the spectators, and refined the lowest. DFT tried 2 of its lowest paths, and a lower one may exist. Moves between sites, of the spectators too, are taken to be faster than the step.", "known_errors": ["Against 15 barriers of small molecules on Ru, Rh, Ir and NiAl, derived from measurements (three are those of functionals that match molecular beams, one of them RPBE), the mean absolute error was 0.41 eV (46% of the mean size) in rev-vdW-DF2, 0.50 (55%) in r²SCAN+rVV10, 0.35 (39%) in optB88-vdW and 0.16 (18%) in RPBE. On average rev-vdW-DF2 put the 7 from the gas 0.56 eV (77%) too low, the 5 splittings on the surface 0.29 eV (31%) too low and the 3 recombinations 0.28 eV (22%) too high. In rev-vdW-DF2, 29 differences between them of over 0.2 eV (0.87 on average) were 58% off, and 86% had the right sign. So rev-vdW-DF2 missed our pass mark (0.2 eV and 25%, with differences under 50% off and 85% right in sign). RPBE met it. Trends between faces are barely tested. No measured case had a halogen, a precursor or a large ligand, or was on Mo or a silicide.", "That check is of clean faces. Among spectators only two values were checked, water's binding among O on Ru and CO's barrier to burning among O on Rh (with 0.44 of a layer, against the measured 0.5), and the mean absolute error was 0.18 eV (20% of the mean size) in rev-vdW-DF2, 0.33 (37%) in r²SCAN+rVV10, 0.18 (21%) in optB88-vdW and 0.27 (30%) in RPBE. These are too few for a pass.", "A lower arrangement may exist. A fragment that is no step's reactant has seldom had such a start.", "Of 161 random states and tops on covered faces, a search twice as long from another seed found one lower by over 0.1 eV for 29 (18%), by 1.12 eV at most, and only a higher one for 25. It found one for 1 of the 2 that had none.", "In 14 random cases with no spin in the narrower cells, VASP's r²SCAN+rVV10 gave the saddles' heights over their two ends within 0.008 eV of this program's on average (1.0% of their mean size), and 0.04 eV at worst."], "outcome": "In DFT a rough band between a minimum of the reactants and one of the products showed no saddle above both, so the top is the highest minimum on it.", "top_above_the_reactants_eV": {"covered": {"rev-vdW-DF2": 0.08, "r²SCAN+rVV10": 0.07, "optB88-vdW": 0.11, "RPBE": 0.16, "range": "0.09 eV, 86% of their mean size (0.04 eV without RPBE)"}, "clean": {"rev-vdW-DF2": 0.01, "r²SCAN+rVV10": 0.02, "optB88-vdW": 0.0, "RPBE": 0.0}}, "top_above_the_free_molecule_eV": {"covered": {"rev-vdW-DF2": -2.34, "r²SCAN+rVV10": -2.71, "optB88-vdW": -2.06, "RPBE": -1.6, "range": "1.11 eV, 51% of their mean size (0.65 eV without RPBE)", "signs": "agree"}, "clean": {"rev-vdW-DF2": -2.77, "r²SCAN+rVV10": -3.19, "optB88-vdW": -2.49, "RPBE": -2.15}}, "top_above_the_products_eV": {"covered": {"rev-vdW-DF2": -0.2, "r²SCAN+rVV10": -0.16, "optB88-vdW": -0.08, "RPBE": -0.35, "range": "0.27 eV, 137% of their mean size (0.12 eV without RPBE)"}, "clean": {"rev-vdW-DF2": 0.01, "r²SCAN+rVV10": 0.05, "optB88-vdW": 0.01, "RPBE": -0.03}}, "reaction_energy_eV": {"covered": {"rev-vdW-DF2": 0.28, "r²SCAN+rVV10": 0.24, "optB88-vdW": 0.19, "RPBE": 0.51, "range": "0.32 eV, 105% of their mean size (0.09 eV without RPBE)", "signs": "agree"}, "clean": {"rev-vdW-DF2": 0.0, "r²SCAN+rVV10": -0.03, "optB88-vdW": 0.0, "RPBE": 0.03}}, "rise_of_the_top_from_the_clean_face_eV": {"rev-vdW-DF2": 0.44, "r²SCAN+rVV10": 0.48, "optB88-vdW": 0.43, "RPBE": 0.55, "range": "0.12 eV, 25% of their mean size (0.05 eV without RPBE)", "signs": "agree"}, "rates": {"about": "By transition-state theory, at kT/h over the highest in free energy of the top and the two sides, with no tunnelling, diffusion or count of equivalent paths. Where two fragments meet, a constant is per site, and is to be multiplied by both coverages. The adsorbate's atoms vibrate harmonically on a rigid slab, with imaginary modes and those under 50 cm⁻¹ raised to that, which understates the entropy of what is loosely bound. They leave out the layer's own vibrations and the entropy of its arrangements.", "°C": [200, 300, 400], "forward": {"rev-vdW-DF2_zero_point_change_to_the_top_eV": -0.01, "rev-vdW-DF2_prefactor_over_the_top_at_300_°C_per_s": "2.0e+13", "log10_rate_constant_per_s": {"r²SCAN+rVV10": [10.6, 11.1, 11.6], "optB88-vdW": [11.0, 11.6, 11.9], "RPBE": [7.6, 8.7, 9.5], "range_without_RPBE": [0.9, 0.8, 0.7]}}, "backward": "In every method its free energy only falls, so it's at the theory's ceiling of kT/h, about 1e13 per s.", "from_the_gas": {"about": "Of an ideal gas that is trapped at every collision, and then either leaves or takes this step, on 15 sites a nm². It assumes a free way to where the path begins, which may be a ready hole in the layer, so the real chance may be orders of magnitude lower.", "collisions_per_site_and_s_at_10_Pa": [22000.0, 20000.0, 18000.0], "log10_chance_per_collision_if_the_way_in_is_free": {"rev-vdW-DF2": [0.0, 0.0, 0.0], "r²SCAN+rVV10": [0.0, 0.0, 0.0], "optB88-vdW": [0.0, 0.0, 0.0], "RPBE": [0.0, 0.0, 0.0], "range": [0.0, 0.0, 0.0], "range_without_RPBE": [0.0, 0.0, 0.0]}}}, "in_rev-vdW-DF2": {"apart": {"BH3*": "B to 3 Ir; H to 1 Ir (×3)", "BH2*": "B to 3 Ir; H to 1 Ir", "H*": "H to 1 Ir"}, "along_the_path": {"before": {"eV_against_the_top_on_the_structures_mesh": 0.0, "parting_B1–H3_Å": 1.34, "bonded": "B to 3 Ir; H to 1 Ir (×3)"}, "top": {"eV_against_the_top_on_the_structures_mesh": 0.0, "parting_B1–H3_Å": 1.34, "bonded": "B to 3 Ir; H to 1 Ir (×3)"}, "after": {"eV_against_the_top_on_the_structures_mesh": -0.37, "parting_B1–H3_Å": 1.97, "bonded": "B to 3 Ir; H to 1 Ir (×2)"}}, "at_the_top": {"bonds_to_the_slab_Å": {"B1–Ir(s)": [2.13, 2.14, 2.15], "H2–Ir(s)": [1.93], "H3–Ir(s)": [1.8], "H4–Ir(s)": [1.82]}, "own_bonds_Å": {"B1–H2": 1.29, "B1–H3": 1.34, "B1–H4": 1.33}, "bader_charge_e": -0.08, "bader_charges_e": {"B1": 1.01, "H2": -0.39, "H3": -0.34, "H4": -0.36}, "work_function_eV": {"the_layer_alone": 3.24, "with_it": 3.09}, "wavenumbers_cm-1": "178 419 451 490 651 679 839 917 1153 1767 1806 1988", "to_the_nearest_spectators_Å": ["H2–H(l) 2.31", "H3–C(l) 2.39", "H4–C(l) 2.45"], "structure_Å": "B1 0.00 0.00 1.28; H2 1.00 -0.64 1.79; H3 -1.18 -0.52 1.65; H4 0.03 1.27 1.66; Ir(s) -1.44 -0.78 -0.12; Ir(s) 1.39 -0.84 -0.09; Ir(s) 0.00 1.61 -0.13; H(l) 2.72 0.35 2.95; C(l) -1.36 -2.72 2.57; C(l) -1.84 2.54 2.60"}}, "notes": ["Some of the clean face's values are from a cell of another width.", "On the clean face, the saddle's mode hardly changes the reacting B–H distance, so it's mainly another motion, such as a turn, a slide or an approach to the slab.", "Past the top further bonds part, to give BH* + 2 H*, so the path doesn't end at the equation's products.", "Where a top lies below the reactants or the products, the barrier is only the rise to the higher of those."], "doubts": ["The barrier to getting through the layer from the gas has no estimate here, and may be what limits this step.", "Some of these results are doubtful; see the notes after them."], "notes_on_the_results": {"doubts": ["In rev-vdW-DF2 2 of 4 starts of BH3* didn't stay as they were. The lowest of those became BH* + 2 H*, 0.29 eV below the given state, which may be short-lived.", "In rev-vdW-DF2 1 of 4 starts of BH2* didn't stay as they were. The lowest of those became BH* + H*, 0.19 eV above the given state, which may be short-lived."]}, "run_times": ["a search for a fragment's layers with the learned potential PET-MAD (276 atoms): 7,503 s on 16 vCPUs (AMD EPYC).", "anneals by molecular dynamics, and relaxations with a learned potential, and not DFT (220 atoms): 168 s on one shared H100.", "relaxations with a learned potential, and not DFT (220 atoms): 5 s on one shared H100.", "rev-vdW-DF2 relaxation of a slab in our DFT code, 5 runs (220 atoms): 433 to 1,259 s each on 16 vCPUs (AMD EPYC, Intel Xeon).", "a run of our DFT code that needed more memory (220 atoms): 724 s on 32 vCPUs (AMD EPYC).", "rev-vdW-DF2 single point on a slab in our DFT code, with a search for lower electronic states (220 atoms): 925 s on 60 vCPUs (Intel Xeon).", "a search for a fragment's poses with the learned potential PET-MAD (154 atoms): 449 s on 16 vCPUs (Intel Xeon).", "a search for a step's saddles with the learned potential PET-MAD, 2 runs (154 to 224 atoms): 1,574 to 5,178 s each on 16 vCPUs (Intel Xeon).", "a search for a fragment's poses among spectators with the learned potential PET-MAD (224 atoms): 1,730 s on 16 vCPUs (AMD EPYC).", "rev-vdW-DF2 search for a saddle and its ends in our DFT code, with the learned potential PET-MAD choosing the steps (224 atoms): 6,474 s on 16 vCPUs (Intel Xeon).", "rev-vdW-DF2 single point on a slab in our DFT code, with a search for lower electronic states, 2 runs (220 to 224 atoms): 1,049 to 3,268 s each on 32 vCPUs (AMD EPYC, Intel Xeon).", "r²SCAN+rVV10 single point on a slab in our DFT code, with a search for lower electronic states, 2 runs (220 to 224 atoms): 462 to 532 s each on 32 vCPUs (AMD EPYC).", "optB88-vdW single point on a slab in our DFT code, with a search for lower electronic states, 2 runs (220 to 224 atoms): 124 to 193 s each on 32 vCPUs (AMD EPYC, Intel Xeon).", "RPBE single point on a slab in our DFT code, with a search for lower electronic states, 2 runs (220 to 224 atoms): 128 to 149 s each on 32 vCPUs (AMD EPYC).", "rev-vdW-DF2 single point on a slab in our DFT code, with a search for lower electronic states (220 atoms): 176 s on 16 vCPUs (AMD EPYC).", "rev-vdW-DF2 force constants of an adsorbate by finite differences in our DFT code (224 atoms): 2,545 s on 16 vCPUs (Intel Xeon)."]}